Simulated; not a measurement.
{"fragment": "N", "formula": "N", "face": "PtSi(011)", "about": "Part of a network of reactions for the thermal atomic layer deposition of PtSi on itself. The slab was cut from the crystal at rev-vdW-DF2's lattice (a = 5.657, b = 3.626, c = 5.967 Å), and is 8.2 Å thick, with its lowest 50% of atoms held and Si outermost. In rev-vdW-DF2 it had the lowest surface energy of 37 endings of 9 low-index faces that aren't polar, each in its smallest cell, at chemical potentials midway between those of the film's equilibria with its two neighbouring solids. In rev-vdW-DF2's tests of this slab with Cl, CO and an adatom, a finer k-mesh than the energies' moved an energy of adsorption by up to 0.02 eV (1.4%), and more held layers by 0.11 eV (9.7%), where the percentages are of those energies' mean size.", "method": "Plane-wave PAW DFT. rev-vdW-DF2 made the structures and vibrations, from starts that learned potentials proposed, and r²SCAN+rVV10, optB88-vdW and RPBE are single points on those structures. optB88-vdW is close kin to rev-vdW-DF2, so their agreement shows little, and RPBE has no dispersion, so it binds large fragments too weakly. A star marks what is adsorbed. Each fragment is alone in its cell on a clean face, where a film that grows is crowded and rough. Energies are electronic, with no zero-point energy unless they say so. The slab is Pt48Si48, with its lowest 48 atoms held, in a cell of 1.58 nm² by 22.5 Å, with a dipole correction. Its k-mesh is 2×2 shifted for structures and 2×2 shifted for energies, which are extrapolated from a Gaussian smearing of 0.2 eV. Each energy had a search for lower electronic states. rev-vdW-DF2's also tested for a magnet, and the other methods have spin only where it found one. Free molecules and solids were relaxed in rev-vdW-DF2 too, in cells and meshes of their own, and each method has one cutoff for them and the slab. Atoms count as bonded within 1.22 times the sum of their covalent radii plus 0.1 Å, and hollows of different stacking aren't told apart. Wavenumbers are with the slab held still, so by the reduced mass the stretch of a bond to one of its atoms is too low, by up to about half where that atom is much the lighter.", "search": "The learned potential PET-MAD relaxed 32 starts, which were made by docking it at random sites. Another learned potential relaxed 48 more starts. DFT relaxed 3 of the proposed structures.", "known_errors": ["Against 9 binding energies of H, O and small molecules on Ru, Rh and Ir, derived from measurements, the mean absolute error was 0.33 eV (29% of the mean size) in rev-vdW-DF2, 0.49 (43%) in r²SCAN+rVV10, 0.33 (29%) in optB88-vdW and 0.29 (25%) in RPBE. In rev-vdW-DF2, all of them were too strong. RPBE's error is mostly that of NH₃ and two alkanes, which it binds too weakly or not at all. In rev-vdW-DF2, 7 differences between them of over 0.2 eV (0.61 on average) were 25% off, and 100% had the right sign. So rev-vdW-DF2 missed our pass mark (0.2 eV and 25%, with differences under 50% off and 85% right in sign). Trends between faces are barely tested. No measured case had a halogen, a precursor or a large ligand, or was on Mo or a compound.", "A random 75 early fragments were searched again, about three times as hard and from another seed. In rev-vdW-DF2 that found a state over 0.1 eV lower (3% of a mean formation energy) in 6 of them, by at most 0.8 eV. The larger ones among them had had about 50 to 65 starts on PET-MAD, where later ones have 112."], "formation_energy_eV": {"reaction": "NH3(g) → N* + 1.5 H2(g)", "rev-vdW-DF2": 1.55, "r²SCAN+rVV10": 1.56, "optB88-vdW": 1.38, "RPBE": 1.76, "range": "0.38 eV, 24% of their mean size (0.18 eV without RPBE)", "signs": "agree"}, "in_rev-vdW-DF2": {"bonded": "N to 2 Si", "bonds_to_the_slab_Å": {"N1–Si(s)": [1.7, 1.7]}, "bader_charge_e": -1.92, "work_function_eV": {"clean": 5.07, "with_it": 5.26}, "largest_move_of_a_slab_atom_Å": 1.58, "wavenumbers_cm-1": "152 647 679", "structure_Å": "N1 0.00 0.00 1.45; Si(s) -0.43 -0.67 -0.05; Si(s) 0.84 1.35 0.86"}, "notes_on_the_results": {"doubts": ["It moves an atom of the slab by 1.58 Å, so it doesn't simply lie on the face as that was cut."]}, "run_times": ["a search for a fragment's poses with the learned potential PET-MAD (97 atoms): 101 s on 16 vCPUs (Intel Xeon).", "relaxations with a learned potential, and not DFT (97 atoms): 7 s on one shared H100.", "rev-vdW-DF2 relaxation of a slab, 4 runs (96 to 97 atoms): 43 to 233 s each on 16 vCPUs (AMD EPYC, Intel Xeon).", "rev-vdW-DF2 single point on a slab, with a search for lower electronic states, 3 runs (96 to 97 atoms): 43 to 549 s each on 16 vCPUs (AMD EPYC, Intel Xeon).", "r²SCAN+rVV10 single point on a slab, with a search for lower electronic states, 2 runs (96 to 97 atoms): 204 to 417 s each on 16 vCPUs (AMD EPYC, Intel Xeon).", "optB88-vdW single point on a slab, with a search for lower electronic states, 2 runs (96 to 97 atoms): 54 to 56 s each on 16 vCPUs (AMD EPYC, Intel Xeon).", "RPBE single point on a slab, with a search for lower electronic states, 2 runs (96 to 97 atoms): 25 to 36 s each on 16 vCPUs (AMD EPYC).", "rev-vdW-DF2 force constants of an adsorbate by finite differences in the DFT code (97 atoms): 381 s on 16 vCPUs (Intel Xeon)."]}